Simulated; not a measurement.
{"formula": "NbFeSi", "space_group": "P2_1/m", "property": "altermagnetism and spin splitting", "method": {"name": "r²SCAN", "program": "dft", "known_error": "Its classing of a given order agreed with a second analysis for all 137 antiferromagnets in our tests, so it is as sure as the calculated order and structure."}, "notes": ["The remaining notes are on the crystal's structure and ground state.", "r²SCAN puts the magnetic metals Cr, Fe and Co too low in energy beside many of their compounds, so one that has been made can seem unstable, most of all where that element is among its competing phases.", "A non-collinear magnetic order, of which none was calculated, may be lower.", "r²SCAN can give a metal moments that are too large, or that the real one lacks, and can choose the wrong order."], "caution": "The crystal's structure or ground state is in some doubt; see the notes after the results.", "structure": {"cell": {"a": 6.433, "b": 3.502, "c": 11.047, "beta": 90.44}, "sites": [["Nb", "2e", 0.0292, 0.25, 0.2136], ["Nb", "2e", 0.5313, 0.25, 0.1169], ["Nb", "2e", 0.6451, 0.25, 0.418], ["Fe", "2e", 0.0084, 0.25, 0.5868], ["Fe", "2e", 0.1342, 0.25, 0.9556], ["Fe", "2e", 0.6384, 0.25, 0.7036], ["Si", "2e", 0.2384, 0.25, 0.4178], ["Si", "2e", 0.2677, 0.25, 0.7501], ["Si", "2e", 0.7632, 0.25, 0.9161]], "relaxed_in": "r²SCAN", "starting_structure": "a calculated one from the Alexandria database"}, "values": {"is_altermagnet": false, "largest_spin_moment_within_a_sphere_μB": 2.25}, "ground_state": {"method": "r²SCAN", "program": "dft", "energy_above_hull_meV_per_atom": 13, "magnetic_order": "antiferromagnetic"}, "notes_on_the_results": {"notes": ["In the calculated order, spins are parallel out to 3.50 Å, and opposed in all of the Fe1–Fe2 pairs at 4.15 Å and in all of the Fe2–Fe3 pairs at 4.22 Å. An element's sites are numbered as they come in the structure. The real crystal's pattern can be another.", "It isn't an altermagnet, since a translation takes one spin's atoms to the other's, which makes the two spins' bands the same at every k-point. None of the orders that were searched is one.", "The remaining notes are on the crystal's structure and ground state.", "The crystal lies 13 meV per atom above another structure of this formula, one from the Materials Project in space group Pnma."]}}